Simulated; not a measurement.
{"formula": "Sr6CaMg", "space_group": "I4/mmm", "property": "electric field gradients and quadrupole couplings", "method": {"name": "r²SCAN", "program": "dft", "known_error": "In our tests on 74 crystals, none a known magnet or with a U, 83 quadrupole couplings lay typically 10% from the measured ones, but small ones can be far off, and in four salts with nearly degenerate d orbitals Fe's Mössbauer splittings were mostly 1.6 to 3 times too large."}, "notes": ["The gradients are for atoms at rest. Vzz is the tensor's principal value of largest size. A coupling is the size of eQVzz/h, for the isotope's tabulated quadrupole moment Q (Stone, IAEA, INDC(NDS)-0833, 2021). A site's number counts its element's sites in the structure's order.", "The gradients are those of the magnetic state, whose order, uneven filling of the orbitals or slight distortion can give a site a gradient or an asymmetry that the structure's symmetry forbids. Where it makes a site's atoms differ, the largest is given. An NQR line leaves out the hyperfine field of that order, which would split it."], "caution": "Some of these results are doubtful; see the notes after them.", "structure": {"cell": {"a": 6.121, "c": 21.336}, "sites": [["Sr", "4e", 0, 0, 0.2472], ["Sr", "8g", 0, 0.5, 0.1069], ["Ca", "2a", 0, 0, 0], ["Mg", "2b", 0, 0, 0.5]], "relaxed_in": "r²SCAN", "starting_structure": "a calculated one from the Alexandria database"}, "values": {"sites": {"Sr1": {"Vzz_1e21_V_per_m2": -1.13, "asymmetry": 0.0, "isotope": "87Sr", "quadrupole_coupling_size_MHz": 8.36, "highest_NQR_line_MHz": 1.39}, "Sr2": {"Vzz_1e21_V_per_m2": 0.91, "asymmetry": 0.55, "isotope": "87Sr", "quadrupole_coupling_size_MHz": 6.69, "highest_NQR_line_MHz": 1.09}, "Ca": {"Vzz_1e21_V_per_m2": -0.01}, "Mg": {"Vzz_1e21_V_per_m2": 0.94, "asymmetry": 0.0, "Vzz_axis": "along c", "isotope": "25Mg", "quadrupole_coupling_size_MHz": 4.54, "highest_NQR_line_MHz": 1.36}}}, "ground_state": {"method": "r²SCAN", "program": "dft", "energy_above_hull_meV_per_atom": 52, "magnetic_order": "ferromagnetic", "kind_of_order_is_decided_in_this_method": false}, "notes_on_the_results": {"notes": ["At Sr1, Sr2 and Ca, a coarser mesh of k-points may change the gradient by up to a quarter, or by 0.04 × 10²¹ V/m² where it is small.", "At Ca the asymmetry comes out as 0.00, and 43Ca's coupling and highest NQR line as 0.0084 and 0.0018 MHz. Only Vzz is given as a value, and it shows only that the gradient is near zero, since in a metal so small a one may be mostly the k-mesh's noise.", "The remaining notes are on the crystal's structure and ground state.", "The magnetic order is undecided, since a rougher run with opposed spins, which are slight within the atomic spheres, ended near or below parallel spins and wasn't followed up. DFT often gives a metal weak moments that the real one lacks, so this one's may not be real."]}, "run_times": {"this_property": ["r²SCAN single point with electric field gradients, 2 runs (8 atoms, spin-polarised): 76 s (512 k-points) and 88 s (1,125 k-points) on 16 vCPUs (AMD EPYC)."]}}